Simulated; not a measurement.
{"subject": "InAlP₂ with Ge on 6.25% of the Al sites (6.8×10²⁰ cm⁻³)", "series": ["Dopants on 6.25% of the Al sites of InAlP₂ (6.8×10²⁰ cm⁻³)", "Ge on Al in InAlP₂"], "host": {"name": "InAlP₂", "space_group": "P-4m2", "conventional_vectors_ang": {"a": [0.0, -4.016, 0.0], "b": [4.016, 0.0, 0.0], "c": [0.0, 0.0, 5.694]}, "about": "Its lattice was relaxed beforehand in our DFT code, with r²SCAN. It's an ordered model of an alloy whose real crystals are usually disordered.", "conduction_edge_at": "M", "valence_edge_at": "Γ"}, "cell": {"about": "One neutral dopant in a periodic cell with the undoped lattice, so the dopants form an ordered array, all of them substitutional, with no pairs, clusters or compensating defects. It doesn't show whether so much can be dissolved, or how much of it would be active in a real sample. In particular, one neutral dopant can't form a negative DX centre by taking another's electron.", "formula": "In16Al15P32Ge", "nearest_dopants_apart_ang": 11.4, "vectors_ang": [[0.0, 0.0, -11.388], [8.033, 8.033, 5.694], [8.033, -8.033, -5.694]]}, "structure": {"method": "r²SCAN in VASP 6.6.1 (our patched build), on a k-mesh of 3×3×3, through Γ, with our own optimiser. PBEsol first relaxed 6 starts with no symmetry in a cell of 64 atoms: the dopant on its site, with its neighbours moved out or in, with a bond broken in either of two ways, and shaken. r²SCAN then relaxed the lowest few there, each with the symmetry that it nearly had, and the best once more with no symmetry and a bond stretched. A form with less symmetry is taken only if it's lower by about 0.03 eV. In r²SCAN, a dopant whose valence differs from the replaced atom's began with a moment, and unless one is given lost it, or was lower without it. A hybrid's own relaxation, which wasn't run, might trap a carrier that this leaves free.", "site": "Al site, beside 4 P", "point_group": "-42m", "keeps_the_site's_symmetry": true, "dopant's_move_ang": 0.0, "bonds_ang": ["P 2.462", "P 2.462", "P 2.462", "P 2.462"], "moment_bohr_magnetons": 0.96, "the_replaced_atom's_bonds_ang": ["P 2.389", "P 2.389", "P 2.389", "P 2.389"], "atoms_near_the_dopant_ang": ["Ge 0.000 0.000 0.000", "P -2.071 0.000 -1.331", "P 0.000 -2.071 1.330", "P 2.071 0.000 -1.331", "P 0.000 2.071 1.330", "In -2.014 -2.019 -2.860", "In 2.014 -2.019 -2.860", "In -2.014 2.019 -2.860", "In 2.014 2.019 -2.860", "In -2.019 -2.014 2.860", "In 2.019 -2.014 2.860", "In -2.019 2.014 2.860", "In 2.019 2.014 2.860", "Al 4.040 0.000 0.002", "Al -4.040 0.000 0.002", "Al 0.000 4.040 -0.002", "Al 0.000 -4.040 -0.002"]}, "lattice_strain": {"method": "r²SCAN in VASP 6.6.1 (our patched build): the doped cell's stress, less the undoped cell's and corrected for the plane waves' cutoff and the forces left on its atoms, over the host's stiffness. This is the strain that would free the cell, to first order, averaged over the dopant's orientations. It includes the free carriers' own effect. The bands below are at the undoped lattice, and the gap's further change is the undoped host's under this strain, in r²SCAN.", "known_error": "Against measured lattices, for 17 dopants in Si, Ge, diamond, GaAs, GaSb and two oxides, the median error in the strain over the dopants' density was 0.25 Å³, or 9%, with every sign right, which passed our check. In those oxides, Nb's in SrTiO₃ was 1% too large, and Sn's in In₂O₃ 37% too small. It has no layered host.", "mean_linear_strain_percent": 0.128, "by_axis_percent": {"across c": 0.179, "along c": 0.026}, "linear_strain_over_the_dopants'_density_ang3": 1.88, "gap's_further_change_eV": 0.012}, "bands": {"method": "Each method is a self-consistent run in VASP 6.6.1 (our patched build) on the structure above, with a Gaussian smearing of 0.08 eV and no spin–orbit coupling. Our own script unfolds its orbitals by projecting them on the host's Bloch states. A doped cell's band edge is where most of the weight of the host's edge state has gone, so the dopant's own states may lie in the gap beyond it. Where the dopant splits degenerate states, an edge or valley is the mean of those that fold onto one k-point of the cell. Changes are from the same cell with no dopant, and an edge's own shift is against the mean potential at the cores of the host's atoms beyond the dopant's neighbours. A share on an atom is that of the weight within all the atoms' spheres. Carriers count as free where over half of their orbital (or 35%, if that gives a whole number of them) lies on the host's few states nearest the edge, or nearly all on its nearest dozen, and the edge itself holds some. Two filled orbitals that share one such state evenly count as one. The plane waves reach 430 eV, with the PAW files Al_GW, Ge_d_GW, In_d_GW and P_GW. Levels are from the doped cell's valence edge, and their ranges are over the k-points that were run. The dopant's own are the states with over a quarter of their weight on it, within the energies that were looked at.", "known_error": "Which of a dopant's carriers are bound, and its own levels, weren't checked against measurements, and one dopant in a cell can't be a mixture of charge states. Mo on 6.25% of In₂O₃'s In sites has no free electrons here in HSE06, though measured Mo-doped films have 2 to 5×10²⁰ cm⁻³. In our tests on F in ZnO and Al in Si, a cutoff of 620 eV with finer grids moved the meta-GGAs' change of gap, Fermi level and mass by at most 1%. For Al in 54 atoms of Si, a finer k-mesh moved HSE06's by 3%, 1% and under 1%. The array's shape matters. For 147 dopants in two shapes of cell, scaled to one concentration, r²SCAN's change of gap differed by a median of 0.012 eV (28% of it), and for one in ten by over 0.04 eV, or more than its own size. ", "r²SCAN, a meta-GGA": {"k_mesh": "5×5×5, through Γ", "spin": "It was started with a moment, and the array's moments are all parallel. An edge's level is the two spins' mean.", "outcome": "It gives no free carriers.", "moment_bohr_magnetons": {"cell": 0.95, "in_the_dopant's_sphere": 0.16, "in_its_neighbours'": 0.29}, "undoped_gap_eV": 1.92, "gap_change_eV": -0.006, "conduction_edge": {"shift_eV": -0.02, "weight_kept_percent": 99, "on_the_dopant_percent": 2.8, "minority_spin_over_majority_eV": 0.015}, "valence_edge": {"shift_eV": -0.014, "weight_kept_percent": 100, "on_the_dopant_percent": 0.4, "minority_spin_over_majority_eV": 0.016}, "gap_between_the_cell's_filled_and_empty_bands_at_the_k_points_run_eV": 0.036, "next_valleys": [{"band": "conduction", "at": "0.21 of the way from Γ to Z", "from_the_edge_when_undoped_eV": 0.134, "change_eV": -0.02}, {"band": "conduction", "at": "R", "from_the_edge_when_undoped_eV": 0.267, "change_eV": 0.01}], "conduction_band_at_the_level_that_one_electron_for_each_dopant_would_reach": {"slope_over_the_undoped_band's": 1.0, "at_each_pair_of_k_points": [0.98, 0.97, 0.96, 1.05], "with_only_the_seven_nearest_put_down_to_the_array": 0.99, "with_the_array's_own_slowing": 0.98, "weight_kept_percent": 95, "on_the_dopant_percent": 5.1, "mostly_in_its_shell": "p", "on_the_replaced_atom_when_undoped_percent": 1.2}, "impurity_bands_in_the_gap": [{"spin": "majority", "mean_eV": 1.54, "range_eV": [1.35, 1.64], "filled_percent": 98, "on_the_dopant_percent": 28, "on_its_neighbours_percent": 43, "can_hold_electrons": 1}, {"spin": "minority", "mean_eV": 1.87, "range_eV": [1.68, 1.98], "filled_percent": 2, "on_the_dopant_percent": 27, "on_its_neighbours_percent": 39, "can_hold_electrons": 1}], "dopant's_own_levels": [{"shell": "s", "lies": "in the gap", "spin": "majority", "mean_eV": 1.54, "range_eV": [1.39, 1.64], "filled_percent": 98, "on_the_dopant_percent": 28}, {"shell": "s", "lies": "in the gap", "spin": "minority", "mean_eV": 1.87, "range_eV": [1.72, 1.98], "filled_percent": 2, "on_the_dopant_percent": 27}], "energies_looked_at_eV": [-1.1, 4.1], "notes": ["The cell's own gap is narrower than that between these edges, since other states lie between them."]}, "TASK, a meta-GGA made for band gaps": {"k_mesh": "5×5×5, through Γ", "spin": "It was started with a moment, and the array's moments are all parallel. An edge's level is the two spins' mean.", "outcome": "It gives no free carriers.", "moment_bohr_magnetons": {"cell": 1.0, "in_the_dopant's_sphere": 0.21, "in_its_neighbours'": 0.32}, "undoped_gap_eV": 2.321, "gap_change_eV": 0.033, "conduction_edge": {"shift_eV": 0.021, "weight_kept_percent": 100, "on_the_dopant_percent": 0.3, "minority_spin_over_majority_eV": 0.014}, "valence_edge": {"shift_eV": -0.012, "weight_kept_percent": 100, "on_the_dopant_percent": 0.4, "minority_spin_over_majority_eV": 0.022}, "gap_between_the_cell's_filled_and_empty_bands_at_the_k_points_run_eV": 0.209, "next_valleys": [{"band": "conduction", "at": "0.21 of the way from Γ to Z", "from_the_edge_when_undoped_eV": 0.366, "change_eV": -0.083}, {"band": "conduction", "at": "R", "from_the_edge_when_undoped_eV": 0.37, "change_eV": -0.028}], "conduction_band_at_the_level_that_one_electron_for_each_dopant_would_reach": {"slope_over_the_undoped_band's": 0.99, "at_each_pair_of_k_points": [0.96, 0.95, 0.94, 1.08], "with_only_the_seven_nearest_put_down_to_the_array": 0.98, "with_the_array's_own_slowing": 0.98, "weight_kept_percent": 97, "on_the_dopant_percent": 5.5, "mostly_in_its_shell": "p", "on_the_replaced_atom_when_undoped_percent": 1.0}, "impurity_bands_in_the_gap": [{"spin": "majority", "mean_eV": 1.85, "range_eV": [1.7, 1.94], "filled_percent": 100, "on_the_dopant_percent": 29, "on_its_neighbours_percent": 46, "can_hold_electrons": 1}, {"spin": "minority", "mean_eV": 2.3, "range_eV": [2.15, 2.38], "filled_percent": 0, "on_the_dopant_percent": 30, "on_its_neighbours_percent": 43, "can_hold_electrons": 1}], "dopant's_own_levels": [{"shell": "s", "lies": "in the gap", "spin": "majority", "mean_eV": 1.85, "range_eV": [1.72, 1.94], "filled_percent": 100, "on_the_dopant_percent": 29}, {"shell": "s", "lies": "in the gap", "spin": "minority", "mean_eV": 2.3, "range_eV": [2.17, 2.38], "filled_percent": 0, "on_the_dopant_percent": 30}], "energies_looked_at_eV": [-1.2, 4.7], "notes": ["The cell's own gap is narrower than that between these edges, since other states lie between them.", "This method puts another state lowest at the conduction edge's k-point than the others do, so its edge and its change of gap are that state's."]}, "LAK, a meta-GGA made for gaps and bonding": {"k_mesh": "5×5×5, through Γ", "spin": "It was started with a moment, and the array's moments are all parallel. An edge's level is the two spins' mean.", "outcome": "It gives no free carriers.", "moment_bohr_magnetons": {"cell": 1.0, "in_the_dopant's_sphere": 0.2, "in_its_neighbours'": 0.31}, "undoped_gap_eV": 2.325, "gap_change_eV": -0.01, "conduction_edge": {"shift_eV": -0.023, "weight_kept_percent": 99, "on_the_dopant_percent": 3.0, "minority_spin_over_majority_eV": 0.015}, "valence_edge": {"shift_eV": -0.014, "weight_kept_percent": 100, "on_the_dopant_percent": 0.4, "minority_spin_over_majority_eV": 0.017}, "gap_between_the_cell's_filled_and_empty_bands_at_the_k_points_run_eV": 0.204, "next_valleys": [{"band": "conduction", "at": "0.21 of the way from Γ to Z", "from_the_edge_when_undoped_eV": 0.137, "change_eV": -0.044}, {"band": "conduction", "at": "R", "from_the_edge_when_undoped_eV": 0.323, "change_eV": 0.012}], "conduction_band_at_the_level_that_one_electron_for_each_dopant_would_reach": {"slope_over_the_undoped_band's": 1.0, "at_each_pair_of_k_points": [0.97, 0.97, 0.97, 1.06], "with_only_the_seven_nearest_put_down_to_the_array": 0.99, "with_the_array's_own_slowing": 0.98, "weight_kept_percent": 94, "on_the_dopant_percent": 6.4, "mostly_in_its_shell": "p", "on_the_replaced_atom_when_undoped_percent": 1.3}, "impurity_bands_in_the_gap": [{"spin": "majority", "mean_eV": 1.75, "range_eV": [1.58, 1.84], "filled_percent": 100, "on_the_dopant_percent": 29, "on_its_neighbours_percent": 45, "can_hold_electrons": 1}, {"spin": "minority", "mean_eV": 2.22, "range_eV": [2.04, 2.32], "filled_percent": 0, "on_the_dopant_percent": 28, "on_its_neighbours_percent": 40, "can_hold_electrons": 1}], "dopant's_own_levels": [{"shell": "s", "lies": "in the gap", "spin": "majority", "mean_eV": 1.75, "range_eV": [1.6, 1.84], "filled_percent": 100, "on_the_dopant_percent": 29}, {"shell": "s", "lies": "in the gap", "spin": "minority", "mean_eV": 2.22, "range_eV": [2.08, 2.32], "filled_percent": 0, "on_the_dopant_percent": 28}], "energies_looked_at_eV": [-1.2, 4.4], "notes": ["The cell's own gap is narrower than that between these edges, since other states lie between them."]}, "no_result": {"HSE06": "It wasn't run in this cell."}, "agreement": "The methods agree on the number of free carriers. At the undoped lattice the gap changes by no more than 0.01 eV in r²SCAN and LAK, and widens in TASK."}, "run_times": ["PBEsol relaxation of a doped cell in VASP, 6 runs (64 atoms): 234 to 595 s each on 8 vCPUs (AMD EPYC, Intel Xeon).", "r²SCAN relaxation of a doped cell in VASP, 2 runs (64 atoms): 1,557 to 3,925 s each on 32 vCPUs (AMD EPYC, Intel Xeon).", "r²SCAN stress of the doped cell in VASP (64 atoms): 5,228 s on 32 vCPUs (AMD EPYC).", "r²SCAN stress of the undoped cell in VASP (64 atoms): 3,164 s on 32 vCPUs (AMD EPYC).", "r²SCAN bands of the doped cell in VASP (64 atoms): 2,965 s on 32 vCPUs (AMD EPYC).", "r²SCAN bands of the undoped cell in VASP (64 atoms): 1,957 s on 32 vCPUs (AMD EPYC).", "TASK bands of the doped cell in VASP (64 atoms): 4,205 s on 32 vCPUs (Intel Xeon).", "TASK bands of the undoped cell in VASP (64 atoms): 2,401 s on 32 vCPUs (AMD EPYC).", "LAK bands of the doped cell in VASP (64 atoms): 3,803 s on 32 vCPUs (AMD EPYC).", "LAK bands of the undoped cell in VASP (64 atoms): 1,348 s on 32 vCPUs (AMD EPYC)."]}